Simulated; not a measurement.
{"material": "amorphous Y₀.₉Ta₀.₁O₁.₆ on monolayer MoSe₂", "family": "amorphous insulators on monolayer channels", "design": {"channel": "MoSe2", "host": "Y", "guest": "Ta", "share": 0.1, "nitrogen": 0}, "what": "one periodic stack of amorphous Y₀.₉Ta₀.₁O₁.₆ and monolayer MoSe₂, with two interfaces", "formula": "Mo12Ta4Y40H8O74Se24", "method": "A stack is periodic, with one perfect trigonal prismatic sheet of 12 formula units between the two faces of a film of the insulator. The film was melted and quenched alone by the learned potential PET-MAD, with every mass set to 25 u, and four hydrogens on each face, which extra anions balance (two H₂O in an oxide). Restraints kept it within 21 Å, the anions apart, and each hydrogen on an anion near its face. That potential, with D3's dispersion, laid the sheet on the film and set the stack's height. Then r²SCAN+rVV10 relaxed its atoms for up to about eight steps at Γ, and r²SCAN at one other k-point lined up the sheet and the film's middle by the potentials at their atoms. The insulator's edges are medians over 6 cells of the glass alone, which PET-MAD quenched and r²SCAN relaxed. They are from PBE0 with 1/ε∞ of exact exchange, in one snapshot of PET-MAD's zero-point and 300 K vibrations. The sheet is cut from the 2H crystal, as r²SCAN+rVV10 relaxes that. Its edges are the free sheet's in HSE06, each moved as spin–orbit coupling moves r²SCAN's. The code is our DFT code, but for the crystal, the spin–orbit shifts and the glass's ε∞, which are VASP's.", "check_against_measurements": {"summary": "This method failed its check, against 20 barriers for holes by photoemission on MoS₂ and WS₂ of one or more layers. A change of insulator was 1.31 eV off (root mean square), where 0.5 was allowed and predicting no change gives 1.28. The values were 1.0 eV off, and the worst, one each of TiO₂ and ZnO, 2.5 eV. Three changes of channel on silica were 0.95 eV off, against 0.57. Six conduction edges by internal photoemission were from 0.4 eV too low to 1.4 eV too high. These figures are from before hydrogen was tethered to the anions in the melt. The channel's gap, which the barrier for electrons subtracts, is unchecked, as are the density, the permittivity and the bonds.", "properties": {}}, "caveats": ["The barriers rest on the dipoles of the film's faces, which the potential and the assumed amount of hydrogen set, and the standard errors leave that out. The potential feels no long-range field, and nothing keeps a film unpolarised. So a stack's barriers are for the film's middle, between faces whose own can differ by 2 eV. An insulator that is grown on a sheet may meet it quite differently, and its screening of the sheet's gap isn't included.", "A stack has a gap if r²SCAN gives it over 0.3 eV at its one k-point. The others are averaged in, and the mean is unsound if they are the majority.", "By our own rule, a cell is partly crystallised if its cations' strongest Bragg peak is over half a perfect crystal's. Glassy ones have 0.15 to 0.4 of it, and some lie between.", "The hybrid's gaps of these glasses can miss those of real films by about 2 eV either way. Silica's is 9.9 eV against a measured 8.9 (Afanas'ev and Stesmans, 2000).", "The quick quench leaves defects in some films, such as molecules of water, or silicon with under four anions."], "this_stack": {"electron_barrier_ev": 3.082, "hole_barrier_ev": 0.85, "r2scan_gap_at_one_k_point_ev": 1.483}, "mean_of_all_stacks": {"electron_barrier_ev": 2.909, "hole_barrier_ev": 1.024, "percent_with_a_gap": 100.0}, "partly_crystallised": false, "strongest_bragg_peak_of_the_cations": 0.367, "closest_pair_across_without_hydrogen": {"atoms": "Se–O", "angstrom": 2.79}, "hydrogens_on_no_anion": 0, "oxygens_with_two_or_more_hydrogens": 0, "quench_ps": 14.4, "structure_from_learned_potential": {"lattice_angstrom": [[11.46, 0.0, 0.0], [-5.73, 9.924, 0.0], [0.0, 0.0, 23.913]], "sites_fractional": [["Mo", 0.1527, 0.6583, 0.054], ["Se", 0.8197, 0.3248, 0.985], ["Se", 0.8178, 0.3264, 0.1226], ["Mo", 0.3182, 0.993, 0.0538], ["Se", 0.9861, 0.6568, 0.9841], ["Se", 0.9855, 0.6598, 0.1224], ["Mo", 0.1519, 0.1581, 0.0538], ["Se", 0.818, 0.826, 0.9836], ["Se", 0.8187, 0.8248, 0.1202], ["Mo", 0.3185, 0.4918, 0.0544], ["Se", 0.9859, 0.1599, 0.985], ["Se", 0.9843, 0.1572, 0.1227], ["Mo", 0.4858, 0.8259, 0.0541], ["Se", 0.1517, 0.4898, 0.9858], ["Se", 0.1523, 0.4928, 0.1239], ["Mo", 0.485, 0.3255, 0.0539], ["Se", 0.1532, 0.9937, 0.9837], ["Se", 0.1503, 0.9906, 0.1227], ["Mo", 0.6501, 0.6591, 0.053], ["Se", 0.3182, 0.3253, 0.9846], ["Se", 0.3182, 0.3251, 0.1232], ["Mo", 0.8176, 0.9924, 0.0531], ["Se", 0.483, 0.6584, 0.9843], ["Se", 0.4849, 0.6589, 0.1233], ["Mo", 0.6513, 0.1578, 0.0537], ["Se", 0.3194, 0.8268, 0.9856], ["Se", 0.3181, 0.8255, 0.1233], ["Mo", 0.8186, 0.4924, 0.0531], ["Se", 0.4857, 0.1595, 0.9841], ["Se", 0.4851, 0.1587, 0.1227], ["Mo", 0.9867, 0.8264, 0.0522], ["Se", 0.6501, 0.4928, 0.9856], ["Se", 0.6537, 0.4946, 0.1216], ["Mo", 0.9856, 0.3251, 0.0546], ["Se", 0.6513, 0.9917, 0.9839], ["Se", 0.652, 0.9923, 0.1235], ["Y", 0.1206, 0.1582, 0.6535], ["O", 0.8456, 0.5304, 0.784], ["O", 0.7161, 0.34, 0.3818], ["Y", 0.3784, 0.3039, 0.7607], ["Y", 0.9357, 0.7546, 0.7648], ["O", 0.3247, 0.6865, 0.3852], ["O", 0.4829, 0.0361, 0.3685], ["O", 0.271, 0.1239, 0.2592], ["O", 0.2438, 0.4936, 0.6437], ["O", 0.6892, 0.1966, 0.7076], ["Y", 0.0649, 0.0282, 0.3019], ["Y", 0.5663, 0.5052, 0.6098], ["O", 0.652, 0.3679, 0.6172], ["O", 0.7886, 0.6573, 0.6906], ["O", 0.3379, 0.7642, 0.6848], ["Y", 0.6617, 0.3584, 0.2933], ["O", 0.4817, 0.4475, 0.8411], ["O", 0.8406, 0.259, 0.5621], ["O", 0.7428, 0.444, 0.8845], ["O", 0.5067, 0.5691, 0.311], ["Y", 0.0022, 0.3162, 0.3105], ["Y", 0.2753, 0.4649, 0.5553], ["O", 0.0539, 0.6722, 0.3793], ["O", 0.9425, 0.9735, 0.6193], ["Y", 0.4334, 0.5737, 0.3938], ["Y", 0.8909, 0.092, 0.5454], ["O", 0.7967, 0.8785, 0.5204], ["O", 0.7371, 0.6816, 0.823], ["O", 0.4561, 0.265, 0.3384], ["O", 0.0296, 0.3839, 0.836], ["O", 0.1192, 0.9686, 0.5061], ["Y", 0.5954, 0.1216, 0.5492], ["O", 0.2645, 0.3789, 0.36], ["Y", 0.8407, 0.5585, 0.3993], ["O", 0.13, 0.7857, 0.7327], ["Ta", 0.1385, 0.2867, 0.4213], ["O", 0.2261, 0.0661, 0.6023], ["Y", 0.643, 0.0509, 0.3076], ["Y", 0.8046, 0.977, 0.4084], ["O", 0.4526, 0.9476, 0.8468], ["Ta", 0.6628, 0.493, 0.8296], ["Y", 0.4598, 0.8812, 0.43], ["Y", 0.9614, 0.5234, 0.8568], ["O", 0.4303, 0.0047, 0.6164], ["Y", 0.7416, 0.4397, 0.6993], ["O", 0.3107, 0.8863, 0.2764], ["O", 0.2407, 0.1235, 0.7145], ["O", 0.1091, 0.7869, 0.6051], ["O", 0.4709, 0.4544, 0.6971], ["O", 0.0393, 0.3859, 0.3989], ["Y", 0.7285, 0.8818, 0.8111], ["O", 0.199, 0.6453, 0.8676], ["O", 0.5817, 0.7692, 0.4452], ["Y", 0.9543, 0.8246, 0.5611], ["O", 0.2074, 0.3038, 0.7984], ["O", 0.2452, 0.4608, 0.4632], ["O", 0.1938, 0.6133, 0.5486], ["Y", 0.7686, 0.8406, 0.6749], ["O", 0.6095, 0.8385, 0.7329], ["O", 0.8042, 0.1484, 0.3644], ["Y", 0.4183, 0.621, 0.7001], ["O", 0.4618, 0.898, 0.5224], ["O", 0.9003, 0.8664, 0.3663], ["O", 0.9239, 0.4643, 0.6507], ["O", 0.7553, 0.0883, 0.8073], ["Y", 0.5417, 0.9586, 0.6784], ["O", 0.041, 0.1528, 0.3621], ["Y", 0.8546, 0.2453, 0.6545], ["O", 0.1154, 0.2392, 0.2565], ["O", 0.4981, 0.5947, 0.5372], ["O", 0.7012, 0.0133, 0.611], ["O", 0.2419, 0.8212, 0.4578], ["O", 0.9872, 0.2047, 0.7015], ["O", 0.039, 0.7498, 0.8458], ["O", 0.6648, 0.2993, 0.495], ["Y", 0.7261, 0.7323, 0.3063], ["O", 0.1083, 0.5078, 0.2753], ["Y", 0.2563, 0.4773, 0.8464], ["O", 0.7774, 0.5728, 0.3135], ["O", 0.8847, 0.917, 0.7525], ["O", 0.3985, 0.1201, 0.5087], ["Y", 0.5156, 0.2798, 0.4289], ["O", 0.1215, 0.2244, 0.5633], ["Y", 0.1442, 0.6208, 0.6387], ["O", 0.6971, 0.0568, 0.4779], ["Y", 0.9829, 0.1902, 0.7947], ["O", 0.5755, 0.7157, 0.6318], ["O", 0.7647, 0.6161, 0.563], ["O", 0.4255, 0.9986, 0.7433], ["Ta", 0.2653, 0.1659, 0.5342], ["O", 0.8055, 0.2628, 0.2647], ["O", 0.927, 0.4856, 0.473], ["Y", 0.8209, 0.4505, 0.5555], ["O", 0.9331, 0.0154, 0.8557], ["Y", 0.2958, 0.7915, 0.7841], ["Y", 0.6008, 0.1371, 0.7933], ["O", 0.5314, 0.3855, 0.229], ["Y", 0.5849, 0.8177, 0.5491], ["O", 0.5914, 0.3351, 0.7776], ["O", 0.5944, 0.4991, 0.425], ["O", 0.6575, 0.8796, 0.3364], ["O", 0.896, 0.7195, 0.4656], ["O", 0.2058, 0.9961, 0.3547], ["Y", 0.2742, 0.8924, 0.5436], ["Y", 0.2606, 0.9602, 0.677], ["O", 0.9706, 0.1681, 0.4627], ["Y", 0.1978, 0.6893, 0.3163], ["O", 0.385, 0.3364, 0.5657], ["Y", 0.0852, 0.8664, 0.4225], ["O", 0.8838, 0.8906, 0.2493], ["Ta", 0.3656, 0.0592, 0.3043], ["O", 0.3421, 0.6236, 0.7841], ["Y", 0.1422, 0.5903, 0.4536], ["Y", 0.6855, 0.6604, 0.4843], ["Y", 0.823, 0.2687, 0.4421], ["O", 0.2577, 0.2288, 0.4564], ["Y", 0.3597, 0.3549, 0.2843], ["O", 0.5343, 0.1399, 0.2631], ["H", 0.8096, 0.2727, 0.2245], ["H", 0.4979, 0.3037, 0.2074], ["H", 0.1074, 0.2372, 0.2164], ["H", 0.8821, 0.8861, 0.209], ["H", 0.9395, 0.0357, 0.895], ["H", 0.4575, 0.9338, 0.8862], ["H", 0.0584, 0.8134, 0.8755], ["H", 0.2258, 0.7046, 0.8995]]}, "structure_after_r2scan": {"lattice_angstrom": [[11.46, 0.0, 0.0], [-5.73, 9.924, 0.0], [0.0, 0.0, 23.913]], "sites_fractional": [["Mo", 0.0995, 0.6629, 0.0564], ["Se", 0.7662, 0.3279, 0.9878], ["Se", 0.7643, 0.3294, 0.126], ["Mo", 0.2657, 0.9962, 0.0553], ["Se", 0.9319, 0.6609, 0.987], ["Se", 0.9324, 0.6637, 0.1256], ["Mo", 0.0997, 0.1627, 0.0553], ["Se", 0.7666, 0.8306, 0.9847], ["Se", 0.763, 0.8274, 0.123], ["Mo", 0.2651, 0.4964, 0.055], ["Se", 0.9331, 0.1648, 0.9867], ["Se", 0.9324, 0.1609, 0.1256], ["Mo", 0.432, 0.8291, 0.0552], ["Se", 0.0958, 0.4947, 0.9868], ["Se", 0.1006, 0.4968, 0.1262], ["Mo", 0.4347, 0.331, 0.0545], ["Se", 0.0999, 0.9964, 0.9854], ["Se", 0.0997, 0.9961, 0.1249], ["Mo", 0.5981, 0.6623, 0.0532], ["Se", 0.2661, 0.3297, 0.9853], ["Se", 0.2687, 0.3312, 0.1242], ["Mo", 0.7657, 0.9964, 0.0552], ["Se", 0.4305, 0.6624, 0.9844], ["Se", 0.4326, 0.6623, 0.1241], ["Mo", 0.5987, 0.1615, 0.0562], ["Se", 0.265, 0.8294, 0.9863], ["Se", 0.2668, 0.8303, 0.1256], ["Mo", 0.7653, 0.4962, 0.0559], ["Se", 0.4338, 0.1626, 0.9856], ["Se", 0.4316, 0.1627, 0.1243], ["Mo", 0.9331, 0.83, 0.055], ["Se", 0.6013, 0.4962, 0.9848], ["Se", 0.5992, 0.4998, 0.1237], ["Mo", 0.9327, 0.329, 0.0572], ["Se", 0.5993, 0.9966, 0.9861], ["Se", 0.5987, 0.9946, 0.1254], ["Y", 0.1404, 0.1651, 0.6515], ["O", 0.8598, 0.5391, 0.784], ["O", 0.7298, 0.3363, 0.3815], ["Y", 0.3968, 0.3062, 0.7605], ["Y", 0.9533, 0.7684, 0.7693], ["O", 0.3403, 0.6831, 0.3847], ["O", 0.4975, 0.0309, 0.3674], ["O", 0.2848, 0.1177, 0.2585], ["O", 0.2673, 0.4925, 0.6421], ["O", 0.7012, 0.194, 0.7057], ["Y", 0.0779, 0.0199, 0.3018], ["Y", 0.5808, 0.5052, 0.6074], ["O", 0.6726, 0.3744, 0.6175], ["O", 0.82, 0.6758, 0.6919], ["O", 0.35, 0.7631, 0.6849], ["Y", 0.6767, 0.3546, 0.2938], ["O", 0.4954, 0.4461, 0.8426], ["O", 0.8557, 0.259, 0.562], ["O", 0.7621, 0.465, 0.8871], ["O", 0.5215, 0.5622, 0.3103], ["Y", 0.0183, 0.3111, 0.31], ["Y", 0.2922, 0.4619, 0.5528], ["O", 0.0701, 0.6684, 0.3789], ["O", 0.9603, 0.9772, 0.619], ["Y", 0.4476, 0.5687, 0.3936], ["Y", 0.9072, 0.0916, 0.5451], ["O", 0.8148, 0.8782, 0.5195], ["O", 0.7437, 0.6871, 0.821], ["O", 0.4699, 0.259, 0.338], ["O", 0.0427, 0.3837, 0.835], ["O", 0.1349, 0.966, 0.5065], ["Y", 0.6111, 0.1193, 0.548], ["O", 0.2755, 0.3732, 0.3581], ["Y", 0.8567, 0.5565, 0.3987], ["O", 0.1505, 0.8018, 0.7417], ["Ta", 0.1526, 0.2826, 0.4205], ["O", 0.2398, 0.0647, 0.6019], ["Y", 0.6595, 0.0492, 0.3076], ["Y", 0.8224, 0.9753, 0.4071], ["O", 0.4989, 0.9316, 0.8413], ["Ta", 0.6774, 0.5001, 0.8295], ["Y", 0.4738, 0.8769, 0.43], ["Y", 0.9739, 0.5265, 0.8538], ["O", 0.444, 0.0045, 0.6156], ["Y", 0.7629, 0.4554, 0.6983], ["O", 0.3243, 0.8803, 0.2747], ["O", 0.2589, 0.1302, 0.713], ["O", 0.1285, 0.7863, 0.6071], ["O", 0.4991, 0.4607, 0.6981], ["O", 0.0545, 0.3823, 0.3978], ["Y", 0.7312, 0.8883, 0.8114], ["O", 0.2083, 0.6545, 0.8612], ["O", 0.5993, 0.7677, 0.443], ["Y", 0.97, 0.8235, 0.5626], ["O", 0.2234, 0.3017, 0.7989], ["O", 0.2626, 0.4583, 0.4612], ["O", 0.2037, 0.6045, 0.5472], ["Y", 0.7882, 0.8504, 0.6758], ["O", 0.6207, 0.8411, 0.732], ["O", 0.8196, 0.1464, 0.3642], ["Y", 0.4396, 0.6226, 0.6987], ["O", 0.4766, 0.8933, 0.5227], ["O", 0.9121, 0.8567, 0.3664], ["O", 0.9422, 0.4677, 0.6513], ["O", 0.7776, 0.0987, 0.8045], ["Y", 0.5568, 0.9618, 0.6765], ["O", 0.0529, 0.1435, 0.3627], ["Y", 0.8696, 0.2485, 0.6543], ["O", 0.1228, 0.2251, 0.2564], ["O", 0.5143, 0.5944, 0.5358], ["O", 0.7175, 0.0127, 0.6108], ["O", 0.2577, 0.8181, 0.4576], ["O", 0.0034, 0.2062, 0.6996], ["O", 0.0316, 0.7492, 0.8573], ["O", 0.6807, 0.2988, 0.4947], ["Y", 0.7401, 0.7266, 0.3061], ["O", 0.1257, 0.5025, 0.2743], ["Y", 0.2648, 0.4756, 0.844], ["O", 0.7916, 0.5672, 0.3125], ["O", 0.8992, 0.9306, 0.7556], ["O", 0.414, 0.1177, 0.5078], ["Y", 0.532, 0.278, 0.4286], ["O", 0.1393, 0.2249, 0.561], ["Y", 0.1622, 0.6164, 0.6361], ["O", 0.7125, 0.0536, 0.4784], ["Y", 0.9988, 0.1832, 0.7923], ["O", 0.5972, 0.7175, 0.6314], ["O", 0.7808, 0.6171, 0.5627], ["O", 0.4424, 0.0023, 0.7428], ["Ta", 0.2801, 0.1626, 0.5332], ["O", 0.8215, 0.2614, 0.2648], ["O", 0.9413, 0.4821, 0.4713], ["Y", 0.8379, 0.4508, 0.5538], ["O", 0.9356, 0.0143, 0.8604], ["Y", 0.3219, 0.7924, 0.7801], ["Y", 0.621, 0.1418, 0.7902], ["O", 0.5419, 0.3702, 0.2272], ["Y", 0.6036, 0.8174, 0.5483], ["O", 0.6105, 0.3393, 0.7784], ["O", 0.61, 0.4978, 0.424], ["O", 0.6783, 0.8792, 0.3333], ["O", 0.914, 0.7149, 0.4662], ["O", 0.2194, 0.9886, 0.3537], ["Y", 0.2902, 0.8915, 0.5436], ["Y", 0.2743, 0.9614, 0.6774], ["O", 0.9851, 0.1675, 0.4622], ["Y", 0.2129, 0.6843, 0.3157], ["O", 0.4009, 0.3337, 0.5651], ["Y", 0.1014, 0.8624, 0.4231], ["O", 0.9027, 0.8749, 0.2476], ["Ta", 0.3798, 0.0523, 0.3035], ["O", 0.3573, 0.6176, 0.7817], ["Y", 0.1567, 0.5864, 0.4522], ["Y", 0.7045, 0.6618, 0.4827], ["Y", 0.8387, 0.2658, 0.4416], ["O", 0.2718, 0.2249, 0.4555], ["Y", 0.3739, 0.3486, 0.2847], ["O", 0.5479, 0.1343, 0.2616], ["H", 0.8252, 0.2742, 0.2248], ["H", 0.5039, 0.2779, 0.2144], ["H", 0.1204, 0.2234, 0.2161], ["H", 0.9039, 0.8727, 0.2075], ["H", 0.9347, 0.0487, 0.8971], ["H", 0.4958, 0.9209, 0.8813], ["H", 0.0048, 0.7965, 0.8828], ["H", 0.2194, 0.7249, 0.8867]]}, "definitions": "The barrier for holes is the channel's valence edge less the insulator's, and that for electrons is the insulator's conduction edge less the channel's. By our own rule, the glass's valence edge passes over one filled level for every 20 anions, which in oxides usually puts it 0.2 to 0.7 eV under the highest, and with nitrogen can put it further. Its conduction edge passes over up to as many empty levels that are spread over fewer than ten atoms.", "run_times": ["r²SCAN and HSE06 on the channel in our DFT code, 2 runs (3 to 12 atoms): 10 to 58 s each on 16 vCPUs (AMD EPYC).", "melt, quench and vibrations of the glass with PET-MAD, 6 runs (99 atoms): 1,136 to 1,350 s each on 4 vCPUs (AMD EPYC, Intel Xeon).", "r²SCAN relaxation of the glass in our DFT code, 6 runs (99 atoms): 85 to 481 s each on 16 vCPUs (AMD EPYC, Intel Xeon).", "levels of the glass in our DFT code, once with HSE06 and twice with dielectric-dependent PBE0, 6 runs (99 atoms): 173 to 335 s each on 16 vCPUs (AMD EPYC).", "melt and quench of the film with PET-MAD, 16 runs (126 atoms): 772 to 1,404 s each on 4 vCPUs (AMD EPYC, Intel Xeon).", "relaxation of the sheet on the film with PET-MAD and D3, 16 runs (162 atoms): 324 to 1,175 s each on 4 vCPUs (AMD EPYC, Intel Xeon).", "r²SCAN+rVV10 relaxation of the stack in our DFT code, 16 runs (162 atoms): 83 to 150 s each on 16 vCPUs (AMD EPYC)."]}